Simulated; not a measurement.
{"formula": "V4Mn3Ni", "space_group": "Pmmm", "property": "relaxed structure and formation energy", "method": {"name": "r²SCAN", "program": "dft", "known_error": "On magnetic metals in our tests, it missed measured formation enthalpies by 0.08 eV per atom and volumes by 2% on average. Its competing phases and elements may have used any of our builds. Put on one zero, their energies agreed within 0.13 meV per atom in nine of ten, but about one magnetic run in fifty ended in another state."}, "notes": ["A learned potential took the relaxation's first steps, and DFT finished it. No distortion of lower symmetry was looked for, except any that an order of spins or orbitals brings, so the crystal may be unstable against one.", "The hull is built from a list of measured and predicted phases of these elements, in the same method. Most of those were relaxed by a learned potential and then loosely by DFT, which in a few left the potential's cell as it was.", "In our tests the cohesive energies of 22 transition metals missed by 0.4 eV per atom on average, and a compound carries its elements' errors in proportion.", "The states at the Fermi level are averaged over about 0.1 eV.", "A label such as V1 counts that element's sites, in the structure's order.", "The formation energy is relative to bcc V, antiferromagnetic δ-Mn (lower in r²SCAN than its usual form) and ferromagnetic fcc Ni.", "Our list of phases has no other structure of this formula, so none was compared.", "r²SCAN can give a metal moments that are too large, or that the real one lacks, and can choose the wrong order.", "r²SCAN's large moments on V made several metals' volumes over 5% too large in our tests."], "structure": {"cell": {"a": 2.997, "b": 4.164, "c": 8.325}, "sites": [["V", "1a", 0, 0, 0], ["V", "1c", 0, 0, 0.5], ["V", "2r", 0, 0.5, 0.2545], ["Mn", "1f", 0.5, 0.5, 0], ["Mn", "2s", 0.5, 0, 0.2534], ["Ni", "1h", 0.5, 0.5, 0.5]], "relaxed_in": "r²SCAN", "before_relaxation": {"source": "a calculated one from the Alexandria database", "space_group": "Pmmm", "cell": {"a": 2.909, "b": 4.067, "c": 8.093}, "sites": [["V", "1a", 0, 0, 0], ["V", "1c", 0, 0, 0.5], ["V", "2r", 0, 0.5, 0.245], ["Mn", "1f", 0.5, 0.5, 0], ["Mn", "2s", 0.5, 0, 0.2532], ["Ni", "1h", 0.5, 0.5, 0.5]]}}, "values": {"formation_energy_eV_per_atom": -0.163, "energy_above_hull_meV_per_atom": 56, "cohesive_energy_eV_per_atom": 4.29, "band_gap_eV": 0.0, "states_at_fermi_level_per_eV_per_atom": 0.69, "unenhanced_sommerfeld_coefficient_mJ_per_K2_per_mol_of_atoms": 1.61, "density_g_per_cm3": 6.83, "volume_Å3_per_atom": 12.99, "magnetic_order": "ferrimagnetic", "kind_of_order_is_decided_in_this_method": true, "net_moment_μB_per_formula_unit": 1.23, "dimensions_of_bonding": 3, "is_polar": false, "nearest_neighbours_Å": {"V–Ni": 2.53, "V–Mn": 2.54}, "neighbours": {"V1": "8 Mn (4 at 2.57 and 4 at 2.59 Å) and 6 V (4 at 2.97 and 2 at 3.00 Å)", "V2": "4 Mn at 2.54 Å, 4 Ni at 2.57 Å and 6 V (4 at 2.92 and 2 at 3.00 Å)", "V3": "2 Ni at 2.53 Å, 6 Mn (4 at 2.57 and 2 at 2.60 Å) and 6 V (2 at 2.92, 2 at 2.97 and 2 at 3.00 Å)", "Mn1": "8 V (4 at 2.57 and 4 at 2.60 Å) and 6 Mn (4 at 2.96 and 2 at 3.00 Å)", "Mn2": "8 V (2 at 2.54, 4 at 2.57 and 2 at 2.59 Å), 2 Ni at 2.92 Å and 4 Mn (2 at 2.96 and 2 at 3.00 Å)", "Ni": "8 V (4 at 2.53 and 4 at 2.57 Å), 4 Mn at 2.92 Å and 2 Ni at 3.00 Å"}, "lowest_mixture_of_other_formulas": [{"formula": "VMn", "space_group": "Pm-3m", "share_of_atoms": 0.7, "formation_energy_eV_per_atom": -0.224, "structure_is_from": "the Materials Project"}, {"formula": "V3Ni2", "space_group": "P2/m", "share_of_atoms": 0.25, "formation_energy_eV_per_atom": -0.192, "structure_is_from": "the Materials Project"}, {"formula": "MnNi", "space_group": "Pm-3m", "share_of_atoms": 0.05, "formation_energy_eV_per_atom": -0.292, "structure_is_from": "the Materials Project"}], "energy_above_that_mixture_meV_per_atom": 56}, "run_times": {"relaxation_and_ground_state": ["The learned potential PET-OMat, first guess at the structure, which DFT may not use (8 atoms): 9 s on 4 vCPUs (Intel Xeon).", "r²SCAN single point (8 atoms, 96 k-points, spin-polarised): 2.4 min on 4 vCPUs (AMD EPYC).", "r²SCAN single point (8 atoms, 378 k-points, spin-polarised, light settings): 87 s on 16 vCPUs (AMD EPYC).", "r²SCAN relaxation, 7 runs: from 11 s (8 atoms, 378 k-points, 6 steps) to 55 s (16 atoms, 400 k-points, spin-polarised, 5 steps) on 16 vCPUs, summing to 3.8 min.", "r²SCAN single point, 41 runs (8 atoms, light settings): from 16 s to 67 s (both of those: 420 k-points, spin-polarised) on 4 vCPUs, summing to 23 min.", "r²SCAN single point, 22 runs (spin-polarised): from 14 s (8 atoms, 800 k-points) to 2.9 min (16 atoms, 240 k-points, light settings) on 16 vCPUs, summing to 24 min.", "r²SCAN single point with band energies (8 atoms, 800 k-points, bands at 366 k-points, spin-polarised): 24 s on 16 vCPUs (AMD EPYC).", "Together these used 9.5 vCPU-hours."]}}